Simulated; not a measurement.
{"formula": "Ba2MnPuO6", "space_group": "Fm-3m", "property": "effective masses", "method": {"name": "r²SCAN+U without spin–orbit coupling or phonons, as the bare bands' conductivity masses, averaged over each edge's carriers at 300 K", "program": "The DFT code and BoltzTraP2 26.3.1", "known_error": "We have no test on magnets or on f bands, whose masses depend strongly on the functional and the U."}, "notes": ["The distance to the next band is the least at one k-point, among the states within 0.1 eV of the edge.", "The masses are averaged over magnetic domains.", "A density-of-states mass is that of one band with both spins which would hold as many carriers.", "The moments are held in their order, which a real crystal may have lost at 300 K. Another order, even of nearly the same energy, can halve or double a heavy mass.", "These masses can depend strongly on the U, and with the same U two codes differed by a quarter in one of our tests. Real carriers in such a crystal may hop as small polarons, which are left out.", "In reality an actinide's 5f bands are much changed by spin–orbit coupling and by correlation, which are left out, so the figures for any edge that is made of them are only a rough guide.", "Coordinates of k are in the reciprocal axes of the conventional cell.", "The remaining notes are on the crystal's structure and ground state.", "A partly filled 5f shell has several states in r²SCAN, and a calculation can end in one that is up to 0.1 eV per atom above the lowest, with another gap and another ranking of the magnetic orders.", "r²SCAN puts the filled 5f levels of plutonium too high and the empty ones too low, so the real gap may be much wider than r²SCAN's, as it was by 1.5 to 2 eV in our tests of three dioxides.", "r²SCAN+U can choose the wrong magnetic order, or give one to a crystal that really has none."], "caution": "Some of these results are doubtful; see the notes after them.", "structure": {"cell": {"a": 8.372}, "sites": [["Ba", "8c", 0.25, 0.25, 0.25], ["Mn", "4a", 0, 0, 0], ["Pu", "4b", 0.5, 0.5, 0.5], ["O", "24e", 0.2492, 0, 0]], "relaxed_in": "r²SCAN+U (U = 1.7 eV on Mn)", "starting_structure": "a calculated one from the Materials Project"}, "values": {"electron_mass_mₑ": 1.1, "electron_density_of_states_mass_mₑ": 4.2, "effective_density_of_conduction_states_at_300_K_per_cm3": 2.2e+20, "conduction_bottom_at": "near k = (0.64, 0.64, 0.2)", "distance_to_the_next_conduction_band_of_its_spin_eV": 0.15, "distance_to_the_conduction_bottom_of_the_other_spin_eV": 0.95, "hole_mass_mₑ": 0.57, "hole_density_of_states_mass_mₑ": 2.2, "effective_density_of_valence_states_at_300_K_per_cm3": 7.9e+19, "valence_top_at": "X", "distance_to_the_next_valence_band_of_its_spin_eV": 0.18, "distance_to_the_valence_top_of_the_other_spin_eV": 1.67}, "ground_state": {"method": "r²SCAN+U", "program": "dft", "energy_above_hull_meV_per_atom": 22, "magnetic_order": "ferromagnetic"}, "notes_on_the_results": {"notes": ["HSE06 puts the conduction bottom at L, so the electrons' masses may differ from these.", "The real crystal may be a metal, without these band edges.", "The remaining notes are on the crystal's structure and ground state.", "Another structure of this formula, one from the Materials Project in space group I4/mmm, lies 16 meV per atom below the crystal.", "The ground state's moments on plutonium are the spins alone, without the orbital moments that spin–orbit coupling brings. The real moments on plutonium, and their order, may be quite different, or they may vanish.", "A distortion to a lower symmetry strains the crystal by up to 0.4% and shifts atoms by up to 0.01 Å, which is averaged out in the structure that is given."]}, "run_times": {"this_property": ["r²SCAN+U single point with band energies, 6 runs (10 atoms, 320 k-points, spin-polarised): from 11 s (bands at 44 k-points) to 33 s (bands at 320 k-points) on 16 vCPUs, summing to 2.2 min.", "r²SCAN+U single point with band energies (10 atoms, 320 k-points, bands at 1 k-point, spin-polarised): 25 s on 4 vCPUs (Intel Xeon).", "BoltzTraP2, band interpolation and Boltzmann transport (10 atoms, 6 bands, 793 irreducible k-points): 27 s on 4 vCPUs (Intel Xeon).", "Together these used 39 vCPU-minutes."]}}